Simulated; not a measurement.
{"property": "XPS core-level shifts at a defect", "host": "wurtzite ZnO", "formula": "ZnO", "space_group": "P6_3mc", "defect": "N on a site of O", "symbol": "N_O(-1)", "charge": -1, "series": ["Core-level shifts of the host's atoms around a guest on a site of O in wurtzite ZnO"], "method": "Every value is calculated by DFT, and not measured, in the plane-wave PAW program VASP 6.6.1. The cell has 140 sites, on a lattice from r²SCAN in our DFT code, with one mean-value k-point, a cutoff of 410 eV, a finer grid for the density than usual and the PAW files N, O and Zn. The start is the lowest state of this charge in an earlier search of many sites, shapes and spins, in r²SCAN and HSE06. Its relaxation is in the meta-GGA r²SCAN, as a closed shell. That state's bonds, charges and core levels are used to choose at most three atoms, within 5.5 Å of the defect. On that structure, r²SCAN, the screened hybrid HSE06 and the GGA PBEsol give each one's binding energy as the difference of two total energies (ΔSCF), without and with a whole core hole. Its electron leaves the cell, the valence electrons relax, and the atoms and the other core electrons are held. The hole has no spin, and there is no spin–orbit coupling. Such an energy holds a constant of the PAW file, so only its shift is given, from a reference in the same supercell. Our own code aligns each cell with the perfect one by its far atoms' core levels, and takes out the potential of a charged defect's images, as Kumagai and Oba's point charges (Phys. Rev. B 89, 195205) in the crystal's calculated static permittivity. Bader charges are from critic2, with the smooth valence density summed in the whole density's basins, so they can differ from all-electron ones. The warm-ups start from neutral atoms' density, which in a charged cell draws a harmless warning from VASP's mixer (BRMIX).", "definitions": "A positive shift is to a higher binding energy. It's that between two peaks of one sample, with one Fermi level, in the limit of few defects. A defect that moves the Fermi level also moves all the peaks together, which isn't counted. A charged defect's own potential is counted, with no screening by free carriers or by a nearby defect of the other sign. The initial-state part is from the Kohn–Sham core level in the ground state, and the screening part is the rest, which is negative where the electrons screen the hole better than at the reference. The final state is the one that an SCF with a closed shell reached, and there are no satellites, widths or intensities. Few atoms lie beside a dilute defect, so a shift doesn't show that its peak could be seen. A small v is a vacancy.", "lab_check": "This method missed its lab check, whose mark was a mean miss of 25%. On 36 shifts of a host's atom with one or two known bonds changed, r²SCAN's mean miss was 0.63 eV, or 56% of the measured shifts' mean size (59% in HSE06 and 52% in PBEsol). Of the 34 that were measured at 0.3 eV or more, it gave 33 the right sign and 1 almost no shift, but it gave the smaller shift of Si–H in silicon the wrong sign. All are lines of O, C, Si, Ge or As, so no metal's line was checked, and none was measured at a lone defect in a bulk crystal. They are of the same bond at a surface, at an interface or in a film, where its strain, screening and charge differ. Our shift was too large in 13 of the 14 where our defect was charged (mostly O–H), and too small in 15 of the 22 where it was neutral. On 6 shifts between two forms of a guest, mostly in heavily doped or implanted samples, r²SCAN's mean miss was 2.55 eV (89%), with every sign right. Most of that miss is from two shifts in SiO₂ between forms of opposite charge, which it made about 2.5 times too large.", "known_error": "In our tests in r²SCAN, a cell about twice as large moved 35 shifts at 16 charged defects by a mean 0.02 eV (1.5% of their mean size) and at most 0.08, and 12 shifts at 6 neutral ones by a mean 0.04 eV (6%) and at most 0.15, at a deep defect in silicon. A cutoff of 600 eV with harder PAW files for the light elements moved 20 shifts by a mean 0.01 eV (0.7%). Like atoms' core levels in the perfect cells differ by up to 0.04 eV, and mostly by under 0.01, so a shift of under 0.1 eV means little. Searching 61 defects again, with three times the random moves, found a lower state at 7 of their 183 stable charges (4%).", "notes": ["N's own line isn't given, as this defect is the reference for N's other forms in this crystal."], "lines": [{"line": "Zn 2p", "atom": "Zn3", "which": "the Zn whose bonds the defect changes most, or one of several such, which is on or near a site of its own, 1.9 Å from the nearest part of the defect", "neighbours_in_r²SCAN": "1 N at 1.91 Å and 3 O at 2.01 to 2.02 Å", "Bader_charge_in_r²SCAN_e": 1.2, "against": "the line of Zn in the perfect crystal", "shift_eV": {"r²SCAN": -0.98, "HSE06": -1.06, "PBEsol": -0.89}, "agreement_between_methods": "The three methods agree on the sign. They span 0.17 eV, or 17% of their mean size.", "parts_in_r²SCAN_eV": {"initial_state": -0.67, "screening": -0.31}, "alignment_and_images_included_in_r²SCAN_eV": -0.36, "reference_sites_in_r²SCAN": [{"neighbours": "4 O at 1.97 to 1.98 Å", "Bader_charge_e": 1.27}]}, {"line": "O 1s", "atom": "O8", "which": "of the O at and around the defect, the one with the largest initial-state shift, which is on or near a site of its own, 3.2 Å from the nearest part of the defect", "neighbours_in_r²SCAN": "4 Zn at 1.95 to 2.02 Å", "Bader_charge_in_r²SCAN_e": -1.28, "against": "the line of O in the perfect crystal", "shift_eV": {"r²SCAN": -0.54, "HSE06": -0.58, "PBEsol": -0.51}, "agreement_between_methods": "The three methods agree on the sign. They span 0.07 eV, or 13% of their mean size.", "parts_in_r²SCAN_eV": {"initial_state": -0.52, "screening": -0.02}, "alignment_and_images_included_in_r²SCAN_eV": -0.34, "reference_sites_in_r²SCAN": [{"neighbours": "4 Zn at 1.97 to 1.98 Å", "Bader_charge_e": -1.27}]}], "structure_in_r²SCAN": {"shape": "One N lies on a 4-fold site of O, with 4 Zn at 1.91 Å.", "largest_force_eV_per_Å": 0.02, "triplet_above_the_closed_shell_at_this_structure_and_k_point_eV": 1.76, "nearest_and_most_shifted_atoms": {"columns": "atom, x, y and z (Å from the defect's middle), Bader charge (e), and initial-state shift (eV; O 1s and Zn 2p) from its own site in the perfect crystal, or for one of the defect's own atoms from its reference", "rows": ["N1 0.000 0.000 0.000 -1.48 –", "Zn2 -0.001 -1.810 0.603 +1.19 -0.67", "Zn3 -1.567 0.905 0.605 +1.20 -0.67", "Zn4 1.568 0.907 0.601 +1.20 -0.67", "Zn5 0.002 0.003 -1.914 +1.20 -0.66", "Zn6 0.003 0.001 3.160 +1.27 -0.42", "O7 1.645 0.950 2.622 -1.28 -0.52", "O8 -1.642 0.951 2.624 -1.28 -0.52", "O9 0.002 -1.897 2.624 -1.28 -0.52", "O10 -1.619 0.939 -2.660 -1.27 -0.50", "O11 0.003 -1.872 -2.663 -1.27 -0.52", "O12 1.625 0.940 -2.661 -1.27 -0.52", "O13 -3.265 0.014 -0.006 -1.28 -0.49", "O14 3.268 0.015 -0.007 -1.28 -0.49", "O15 -1.621 -2.839 -0.004 -1.28 -0.49", "O16 1.625 -2.837 -0.004 -1.27 -0.49"]}, "primitive_cell_Å": ["3.2354 0.0000 0.0000", "-1.6177 2.8020 0.0000", "0.0000 0.0000 5.2115"], "supercell_matrix": [[2, 4, -1], [1, -3, -1], [-4, -3, -1]], "nearest_image_Å": 12.4}, "run_times": ["r²SCAN relaxation in VASP, with core levels and a triplet's single point (140 atoms): 582 s on 16 vCPUs (AMD EPYC).", "r²SCAN relaxation of the perfect cell in VASP, with core levels (140 atoms): 606 s on 16 vCPUs (AMD EPYC).", "r²SCAN single point in VASP, and its Bader charges in critic2, 2 runs (140 atoms): 384 to 525 s each on 16 vCPUs (AMD EPYC).", "r²SCAN single points without a core hole and with each, in VASP, from a semilocal warm-up, 3 runs (140 atoms): 648 to 909 s each on 16 vCPUs (AMD EPYC).", "HSE06 single point without a core hole, in VASP, from a semilocal warm-up, 2 runs (140 atoms): 999 to 1,463 s each on 16 vCPUs (AMD EPYC, Intel Xeon).", "HSE06 single point with a core hole, in VASP, from a semilocal warm-up, 4 runs (140 atoms): 1,057 to 1,996 s each on 16 vCPUs (AMD EPYC, Intel Xeon).", "PBEsol single points without a core hole and with each, in VASP, from a semilocal warm-up, 3 runs (140 atoms): 374 to 560 s each on 16 vCPUs (AMD EPYC).", "PBEsol single point without a core hole, in VASP, from a semilocal warm-up (140 atoms): 241 s on 16 vCPUs (AMD EPYC)."]}